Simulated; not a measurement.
{"material": "amorphous Al₆₁P₂₈Si₁₁ oxide", "family": "silicate glasses and oxynitrides", "design": {"base": "Al", "second": "Si", "second_percent": 11, "third": "P", "third_percent": 28, "fourth": null, "fourth_percent": 0, "nitrogen": 0}, "nominal_atomic_percent": {"Al": 21.52, "O": 64.73, "P": 9.88, "Si": 3.88}, "method": "One cell of this glass, which learned potentials quenched from the melt and DFT then relaxed. One cell's values scatter about the glass's. Springs kept the hot anions from pairing. So fast a quench leaves more disorder than a real glass has, and the composition may really crystallise or unmix. VASP then calculated the cells in r²SCAN+rVV10 at one k-point, without spin. A cell counts as relaxed if no force is over 0.15 eV/Å. A learned potential proposes how the ions follow a strain or a field, and directions in which it slides are pinned. That can leave one cell's modulus a fifth too high. The moduli are Voigt's averages, an upper bound. Neighbours are counted within 1.32 times the cation's usual distance to its three nearest anions, and their means are over the cations. The mean bond length averages each kind of bond's median. The formation energy is from the elements' crystals and molecules, whose runs had their own cutoff and k-meshes, with no correction. The electrons' responses are plain r²SCAN's. The spectrum is of independent electrons on a finer mesh, with the empty bands raised by HSE06's shift. Tauc's line is fitted where α is 30,000 to 200,000 per cm, and no gap is given where it ends well below the cells' lowest transitions. The index is at 633 nm, from ε∞ in a finite field, with that spectrum's dispersion.", "check_against_measurements": {"summary": "Against measurements on dense films and bulk glasses of oxides and oxynitrides, this method's mean error, and its root-mean-square error in a change, were: density 1% low and 5% (45 cases); Young's modulus 18% low and 21% (29 cases); index 1% high and 3% (34 cases); dielectric constant κ 3% low and 37% (76 cases); Tauc gap 13% low and 23% (31 cases, and 1 with no value). Over amorphous materials of all sorts, they were 1% high and 2% for 50 bond lengths, and 1% high and 13% for 53 coordination numbers. No formation energy or thermal conductivity was compared.", "properties": {"density": {"bar": "met", "least_change_taken_as_resolved": "12%"}, "Young's modulus": {"bar": "missed, with an error in a change of 21% (23% among films), against a bar of 11% and 64% for predicting no change", "least_change_taken_as_resolved": "26%"}, "refractive index": {"bar": "missed, with an error in a change of 4.1% among films, against a bar of 3.5% and 19% for predicting no change", "least_change_taken_as_resolved": "7%"}, "dielectric constant κ": {"bar": "missed, with an error in a change of 37% (45% among films), against a bar of 15% and 90% for predicting no change", "least_change_taken_as_resolved": "57%"}, "Tauc gap": {"bar": "missed, with an error in a change of 23%, against a bar of 9% and 39% for predicting no change", "least_change_taken_as_resolved": "26%"}, "mean bond length": {"bar": "missed, with an error in a change of 2.7% among films, against a bar of 2% and 22% for predicting no change", "least_change_taken_as_resolved": "4%"}, "mean coordination number": {"bar": "missed, with an error in a change of 13% (15% among films), against a bar of 10% and 69% for predicting no change", "least_change_taken_as_resolved": "17%"}}}, "atoms_in_the_cell": {"Al": 22, "O": 66, "P": 10, "Si": 4}, "density_g_per_cm3": 2.603, "youngs_modulus_gpa": 75.534, "mean_coordination": 4.278, "mean_bond_length_angstrom": 1.7, "formation_energy_ev_per_atom": -2.931, "bulk_modulus_gpa": 47.964, "shear_modulus_gpa": 30.518, "failures": [], "structure_from_the_learned_potential": {"cubic_cell_side_angstrom": 10.949, "positions_angstrom": {"Al": [[10.569, 3.822, 1.016], [5.357, 3.874, 10.707], [8.006, 7.045, 2.394], [1.289, 10.114, 10.686], [0.703, 10.683, 2.981], [7.217, 9.938, 1.92], [9.755, 6.991, 8.429], [7.7, 2.572, 8.018], [1.712, 3.746, 3.438], [8.674, 1.038, 5.518], [5.782, 6.405, 4.394], [6.103, 9.393, 10.059], [7.304, 5.858, 7.701], [5.059, 7.936, 1.779], [8.89, 6.025, 5.182], [7.018, 3.799, 5.799], [1.562, 7.449, 9.105], [10.263, 8.938, 1.528], [3.858, 4.849, 5.369], [3.578, 8.079, 5.924], [4.108, 2.527, 6.749], [9.311, 4.024, 3.462]], "O": [[8.625, 1.771, 3.91], [4.34, 4.757, 9.627], [1.979, 0.754, 10.609], [4.98, 2.21, 10.53], [3.086, 1.536, 5.832], [2.801, 4.465, 2.21], [10.844, 6.701, 9.868], [5.719, 6.518, 7.931], [8.731, 4.077, 5.12], [0.175, 2.56, 0.011], [7.808, 9.985, 10.253], [9.354, 2.681, 8.403], [10.374, 9.385, 3.414], [8.599, 7.852, 4.417], [10.429, 0.901, 2.423], [8.796, 6.464, 7.001], [4.07, 9.023, 2.765], [7.485, 6.409, 0.767], [9.241, 8.645, 8.727], [8.973, 2.911, 1.892], [2.073, 2.037, 3.358], [2.317, 3.375, 9.614], [2.294, 5.818, 8.743], [0.811, 5.095, 0.658], [5.164, 4.199, 1.427], [6.967, 5.705, 5.44], [4.587, 9.331, 5.162], [0.027, 3.918, 2.858], [8.679, 5.656, 3.212], [6.242, 8.941, 8.259], [6.873, 1.509, 9.106], [5.11, 10.822, 9.859], [9.298, 4.799, 0.223], [8.236, 6.129, 9.329], [6.245, 10.131, 3.407], [9.578, 0.138, 8.807], [7.083, 4.142, 7.574], [4.391, 6.577, 5.473], [10.458, 8.817, 5.821], [4.935, 7.915, 9.941], [10.637, 7.23, 1.368], [0.974, 9.774, 1.5], [1.555, 9.158, 9.305], [10.131, 1.103, 6.422], [3.357, 4.044, 7.411], [6.3, 7.315, 2.99], [1.72, 10.683, 4.343], [3.849, 8.147, 7.665], [8.028, 0.551, 1.757], [0.422, 7.222, 7.596], [8.496, 8.712, 1.862], [7.423, 2.0, 6.31], [4.617, 1.618, 8.118], [4.159, 0.421, 3.729], [6.012, 9.142, 0.906], [4.787, 5.085, 3.628], [7.002, 4.305, 10.377], [10.671, 6.284, 5.154], [1.894, 7.258, 0.053], [0.813, 1.64, 8.484], [8.608, 10.288, 4.985], [1.946, 7.834, 5.538], [4.149, 6.467, 1.596], [5.16, 3.578, 5.713], [10.212, 9.776, 10.792], [2.304, 4.428, 4.89]], "P": [[4.174, 5.058, 2.183], [0.597, 6.538, 0.333], [3.042, 4.523, 8.863], [8.014, 5.398, 10.705], [9.472, 9.079, 4.685], [5.383, 1.276, 9.395], [9.178, 9.856, 9.61], [9.02, 1.461, 2.456], [5.163, 7.858, 8.418], [4.763, 9.956, 3.771]], "Si": [[2.716, 0.997, 4.393], [0.479, 7.421, 5.969], [10.263, 1.437, 7.977], [1.325, 2.071, 9.975]]}}, "structure_relaxed_by_dft": {"cubic_cell_side_angstrom": 10.973, "positions_angstrom": {"Al": [[10.568, 3.795, 1.023], [5.325, 3.877, 10.745], [8.034, 7.074, 2.387], [1.274, 10.125, 10.722], [0.651, 10.679, 3.003], [7.243, 9.975, 1.916], [9.778, 6.995, 8.454], [7.718, 2.573, 8.034], [1.72, 3.842, 3.463], [8.658, 1.005, 5.551], [5.832, 6.44, 4.398], [6.126, 9.427, 10.067], [7.334, 5.863, 7.713], [5.113, 7.963, 1.758], [8.91, 6.054, 5.196], [7.041, 3.803, 5.803], [1.551, 7.429, 9.143], [10.277, 8.937, 1.529], [3.903, 4.886, 5.33], [3.604, 8.102, 5.927], [4.123, 2.553, 6.76], [9.35, 4.085, 3.46]], "O": [[8.531, 1.67, 3.934], [4.305, 4.779, 9.688], [1.966, 0.742, 10.629], [4.966, 2.216, 10.508], [3.149, 1.558, 5.799], [2.755, 4.665, 2.262], [10.854, 6.699, 9.897], [5.763, 6.536, 7.964], [8.747, 4.076, 5.104], [0.139, 2.53, 0.014], [7.834, 10.007, 10.25], [9.367, 2.657, 8.44], [10.371, 9.392, 3.446], [8.618, 7.856, 4.454], [10.433, 0.922, 2.504], [8.825, 6.475, 7.019], [4.099, 9.026, 2.74], [7.54, 6.45, 0.756], [9.264, 8.645, 8.752], [8.987, 2.914, 1.974], [2.177, 2.164, 3.338], [2.288, 3.386, 9.668], [2.272, 5.806, 8.765], [0.759, 5.075, 0.643], [5.06, 4.105, 1.451], [7.005, 5.725, 5.454], [4.579, 9.365, 5.135], [0.035, 3.948, 2.867], [8.708, 5.696, 3.212], [6.275, 8.965, 8.261], [6.897, 1.527, 9.14], [5.137, 10.854, 9.854], [9.272, 4.749, 0.238], [8.272, 6.102, 9.347], [6.251, 10.165, 3.39], [9.628, 0.11, 8.825], [7.126, 4.151, 7.581], [4.437, 6.612, 5.469], [10.498, 8.811, 5.842], [4.962, 7.947, 9.942], [10.645, 7.227, 1.369], [0.938, 9.795, 1.513], [1.571, 9.137, 9.371], [10.13, 1.095, 6.437], [3.363, 4.018, 7.481], [6.339, 7.349, 2.992], [1.702, 10.804, 4.32], [3.897, 8.153, 7.661], [8.073, 0.548, 1.726], [0.425, 7.22, 7.623], [8.518, 8.74, 1.881], [7.432, 2.006, 6.335], [4.672, 1.612, 8.096], [4.151, 0.411, 3.674], [6.054, 9.174, 0.89], [4.818, 5.142, 3.61], [6.955, 4.36, 10.43], [10.697, 6.289, 5.166], [1.886, 7.215, 0.071], [0.809, 1.648, 8.503], [8.622, 10.266, 5.067], [1.965, 7.838, 5.561], [4.284, 6.466, 1.512], [5.178, 3.623, 5.73], [10.227, 9.769, 10.813], [2.322, 4.489, 4.932]], "P": [[4.179, 5.099, 2.174], [0.575, 6.52, 0.336], [3.026, 4.517, 8.906], [8.02, 5.402, 10.732], [9.49, 9.079, 4.729], [5.404, 1.282, 9.39], [9.206, 9.862, 9.624], [9.013, 1.451, 2.507], [5.201, 7.879, 8.425], [4.768, 9.982, 3.743]], "Si": [[2.743, 1.064, 4.35], [0.497, 7.416, 5.993], [10.284, 1.425, 7.994], [1.309, 2.066, 10.004]]}}, "run_times": ["melt and quench on the learned potential PET-MAD-S 1.6 (with VASP's single points, to correct its pressure), 6 runs (102 atoms): 5,855 to 8,003 s each on 4 vCPUs (AMD EPYC).", "r²SCAN+rVV10 relaxation in VASP, 6 runs (102 atoms): 224 to 641 s each on 16 vCPUs (AMD EPYC, Intel Xeon).", "r²SCAN response to a field in VASP, 4 runs (102 atoms): 744 to 1,490 s each on 16 vCPUs (AMD EPYC, Intel Xeon).", "r²SCAN+rVV10 force constants in VASP, 4 runs (102 atoms): 336 to 764 s each on 16 vCPUs (AMD EPYC, Intel Xeon).", "r²SCAN+rVV10 elastic constants in VASP, 6 runs (102 atoms): 665 to 1,051 s each on 16 vCPUs (AMD EPYC).", "HSE06 levels in VASP, 4 runs (102 atoms): 80 to 188 s each on 16 vCPUs (AMD EPYC, Intel Xeon).", "r²SCAN optical spectrum in VASP, 4 runs (102 atoms): 471 to 598 s each on 16 vCPUs (AMD EPYC, Intel Xeon).", "r²SCAN response to a field in VASP (again, by damped steps, as the Born charges had missed their sum rule) (102 atoms): 1,397 s on 16 vCPUs (AMD EPYC)."]}